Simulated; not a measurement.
{"formula": "K3VO(CO3)(O2)2", "space_group": "Cm", "property": "dielectric response", "method": {"name": "r²SCAN perturbation theory, at 0 K", "program": "dft", "known_error": "In our tests against measurements, in r²SCAN, electronic permittivities under 5, in transition metals' compounds, were typically 10% off (4 crystals), and static ones under 20 were 4% off (85, mostly measured at room temperature)."}, "notes": ["The indices and the reflectance, at normal incidence, hold well below the gap and above the vibrations, and the polarisability is by Clausius and Mossotti's relation. A single permittivity is a mean over directions, and the single index and the reflectance follow from the mean electronic permittivity. The principal indices are listed lowest first, and the birefringence is their spread.", "Tensors have x along a and y in the plane of a and b, and a Born tensor is that of the atom at its site's listed position, with a row for each direction of the field. An element's sites are numbered in the structure's order.", "The listed frequencies are harmonic, at Γ and transverse, with each degenerate set given once. Stability away from Γ wasn't calculated.", "The static permittivity is for a cell that keeps its shape, so it leaves out any part from a piezoelectric strain.", "The remaining notes are on the crystal's structure and ground state.", "In a chromate or an alkali metal's vanadate, the gap in r²SCAN can be too wide, as four were by 15 to 23% in our tests."], "values": {"static_permittivity": 6.68, "electronic_permittivity": 2.55, "ionic_permittivity": 4.12, "refractive_index": 1.6, "principal_refractive_indices": [1.584, 1.594, 1.612], "birefringence": 0.028, "reflectance_below_the_gap": 0.053, "electronic_polarisability_Å3_per_formula_unit": 15.6, "static_permittivity_tensor": [[7.72, 0, 0.83], [0, 5.58, 0], [0.83, 0, 6.72]], "electronic_permittivity_tensor": [[2.55, 0, 0.04], [0, 2.54, 0], [0.04, 0, 2.56]], "born_charges_e": [{"site": "K1", "mean": 1.34, "tensor": [[1.4, 0, -0.03], [0, 1.29, 0], [0.02, 0, 1.31]]}, {"site": "K2", "mean": 1.2, "tensor": [[1.09, 0.02, -0.05], [-0.13, 1.24, -0.22], [-0.06, -0.01, 1.27]]}, {"site": "V", "mean": 2.9, "tensor": [[2.28, 0, 0.15], [0, 3.07, 0], [-0.08, 0, 3.36]]}, {"site": "C", "mean": 1.95, "tensor": [[2.96, 0, 0.84], [0, 0.28, 0], [0.6, 0, 2.61]]}, {"site": "O1", "mean": -1.34, "tensor": [[-0.72, 0, 0.12], [0, -0.69, 0], [0.23, 0, -2.6]]}, {"site": "O2", "mean": -1.35, "tensor": [[-1.84, 0, 0.11], [0, -0.62, 0], [0.05, 0, -1.58]]}, {"site": "O3", "mean": -1.28, "tensor": [[-1.54, 0, -0.34], [0, -0.42, 0], [-0.15, 0, -1.88]]}, {"site": "O4", "mean": -1.45, "tensor": [[-2.03, 0, -0.86], [0, -0.84, 0], [-0.79, 0, -1.47]]}, {"site": "O5", "mean": -0.76, "tensor": [[-1.05, 0.29, 0.1], [0.88, -0.65, -0.18], [0.19, -0.09, -0.56]]}, {"site": "O6", "mean": -0.83, "tensor": [[-0.3, 0.19, -0.04], [-0.43, -1.62, -0.02], [-0.07, -0.07, -0.59]]}], "infrared_active_frequencies_cm-1": [70, 78, 99, 100, 108, 118, 136, 137, 146, 156, 161, 166, 182, 191, 217, 228, 263, 297, 304, 306, 332, 337, 381, 449, 497, 607, 640, 688, 734, 846, 939, 939, 965, 1064, 1357, 1580], "permittivity_that_each_adds": [0.0, 0.78, 0.28, 0.94, 0.15, 0.0, 0.2, 0.31, 0.01, 0.44, 0.12, 0.0, 0.36, 0.01, 0.04, 0.02, 0.0, 0.01, 0.03, 0.0, 0.01, 0.0, 0.06, 0.02, 0.01, 0.08, 0.04, 0.0, 0.02, 0.0, 0.05, 0.03, 0.01, 0.0, 0.04, 0.05], "other_optical_frequencies_cm-1": [], "highest_polar_longitudinal_frequency_cm-1": 1628}, "structure": {"cell": {"a": 8.876, "b": 9.232, "c": 5.583, "beta": 122.79}, "sites": [["K", "2a", 0, 0, 0], ["K", "4b", 0.0341, 0.2831, 0.5446], ["V", "2a", 0.4019, 0, 0.9065], ["C", "2a", 0.7416, 0, 0.2595], ["O", "2a", 0.2971, 0, 0.5618], ["O", "2a", 0.6432, 0, 0.3637], ["O", "2a", 0.6518, 0, 0.9786], ["O", "2a", 0.9099, 0, 0.4076], ["O", "4b", 0.2888, 0.1395, -0.0028], ["O", "4b", 0.4258, 0.2073, 0.9705]], "relaxed_in": "r²SCAN", "starting_structure": "a measured one from the Crystallography Open Database"}, "ground_state": {"method": "r²SCAN", "program": "dft", "energy_above_hull_meV_per_atom": 56, "magnetic_order": "none"}, "notes_on_the_results": {"notes": ["Of the 4.12 that the ions add to the mean permittivity, 0.94 comes from the vibration at 100 cm⁻¹ (kinetic energy 80% K and 15% O), 0.78 from that at 78 cm⁻¹ (50% K and 40% O) and 0.44 from that at 156 cm⁻¹ (50% K and 42% O). The polar vibrations' mean frequency, weighted by what each adds and taken over inverse squares, is 112 cm⁻¹.", "The lowest optical vibration's kinetic energy is 57% O and 37% K, and the highest one's 72% C and 28% O."]}, "run_times": {"this_property": ["r²SCAN DFPT Γ-point phonons, permittivity and Born charges with their ground state (13 atoms, 75 k-points, further k-points of its own for the field's response): 41 s on 16 vCPUs (Intel Xeon)."]}}